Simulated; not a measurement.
{"formula": "KCu3F8", "space_group": "C2/m", "property": "relaxed structure and formation energy", "method": {"name": "r²SCAN", "program": "dft", "known_error": "On oxides and halides in our tests, it missed measured formation enthalpies by 0.07 eV per atom and volumes by 1% on average. Its competing phases and elements may have used any of our builds. Put on one zero, their energies agreed within 0.13 meV per atom in nine of ten, but about one magnetic run in fifty ended in another state."}, "notes": ["The hull is built from a list of measured and predicted phases of these elements, in the same method. Most of those were relaxed by a learned potential and then loosely by DFT, which in a few left the potential's cell as it was.", "In our tests the cohesive energies of 22 transition metals missed by 0.4 eV per atom on average, and a compound carries its elements' errors in proportion.", "A label such as Cu1 counts that element's sites, in the structure's order.", "The formation energy is relative to bcc K, fcc Cu and F₂ molecules.", "Our list of phases has no other structure of this formula, so none was compared.", "Its gap is called direct or indirect in the zone of the magnetic cell, which is twice as large as the crystal's primitive cell and folds its bands.", "r²SCAN can choose the wrong magnetic order, or give one to a crystal that really has none."], "caution": "Some of these results are doubtful; see the notes after them.", "structure": {"cell": {"a": 8.902, "b": 6.819, "c": 4.965, "beta": 95.61}, "sites": [["K", "2a", 0, 0, 0], ["Cu", "2b", 0, 0.5, 0], ["Cu", "4f", 0.25, 0.25, 0.5], ["F", "4i", 0.1632, 0, 0.5783], ["F", "4i", 0.3245, 0, 0.1791], ["F", "8j", 0.0837, 0.3062, 0.2507]], "relaxed_in": "r²SCAN", "before_relaxation": {"source": "a calculated one from the Alexandria database", "space_group": "C2/m", "cell": {"a": 9.138, "b": 6.889, "c": 5.105, "beta": 95.12}, "sites": [["K", "2a", 0, 0, 0], ["Cu", "2b", 0, 0.5, 0], ["Cu", "4f", 0.25, 0.25, 0.5], ["F", "4i", 0.1638, 0, 0.5761], ["F", "4i", 0.3346, 0, 0.1937], ["F", "8j", 0.0943, 0.3023, 0.2469]]}}, "values": {"formation_energy_eV_per_atom": -2.005, "energy_above_hull_meV_per_atom": 27, "cohesive_energy_eV_per_atom": 3.64, "band_gap_eV": 0.44, "gap_is_direct": false, "least_direct_gap_eV": 0.48, "density_g_per_cm3": 4.23, "volume_Å3_per_atom": 12.5, "magnetic_order": "antiferromagnetic", "kind_of_order_is_decided_in_this_method": true, "net_moment_μB_per_formula_unit": 0.0, "dimensions_of_bonding": 3, "is_polar": false, "nearest_neighbours_Å": {"Cu–F": 1.87, "K–F": 2.51}, "neighbours": {"K": "8 F (4 at 2.51, 2 at 2.66 and 2 at 2.94 Å) [2 more F at 3.09 Å]", "Cu1": "6 F (2 at 1.87 and 4 at 1.92 Å) [CuF₆ octahedron]", "Cu2": "6 F (2 at 1.87, 2 at 1.93 and 2 at 2.47 Å)", "F1": "2 Cu at 1.93 Å (124° apart) and 1 K at 2.66 Å", "F2": "3 Cu (1 at 1.87 and 2 at 2.47 Å) and 1 K at 2.94 Å", "F3": "2 Cu at 1.87 and 1.92 Å (143° apart) and 1 K at 2.51 Å"}, "shortest_distances_of_other_pairs_Å": {"K–Cu": 3.41, "Cu–Cu": 3.41}, "lowest_mixture_of_other_formulas": [{"formula": "K3Cu5F15", "space_group": "P4/mbm", "share_of_atoms": 0.639, "formation_energy_eV_per_atom": -2.174, "structure_is_by_analogy": true}, {"formula": "CuF2", "space_group": "P2_1/c", "share_of_atoms": 0.25, "formation_energy_eV_per_atom": -1.833, "structure_is_from": "the Materials Project"}, {"formula": "CuF3", "space_group": "R-3c", "share_of_atoms": 0.111, "formation_energy_eV_per_atom": -1.662, "structure_is_from": "our own calculations"}], "energy_above_that_mixture_meV_per_atom": 27}, "notes_on_the_results": {"notes": ["DFT reaches this structure both by itself and after a learned potential has taken the relaxation's first steps. No distortion of lower symmetry was looked for, except any that an order of spins or orbitals brings, so the crystal may be unstable against one.", "Through its 6 F, Cu1 shares corners with 8 Cu (Cu–F–Cu 127 to 143°). Through its 6 F, Cu2 shares edges with 2 Cu, and corners with 4 Cu (Cu–F–Cu 127 to 143°). That count leaves out K.", "The relaxed crystal is itself among the listed phases, one from Alexandria.", "Without a U, the gap in r²SCAN of a compound with moments on an open d shell can be several times too narrow."]}, "run_times": {"relaxation_and_ground_state": ["The learned potential PET-MAD, first guess at the structure, which DFT may not use (12 atoms): 13 s on 4 vCPUs (AMD EPYC).", "r²SCAN single point, 6 runs (12 atoms): from 13 s (60 k-points, spin-polarised) to 22 s (147 k-points, spin-polarised, light settings) on 4 vCPUs (Intel Xeon), summing to 1.8 min.", "r²SCAN single point, 12 runs (spin-polarised): from 6 s (24 atoms, 60 k-points, light settings) to 35 s (24 atoms, 144 k-points) on 16 vCPUs, summing to 3.4 min.", "r²SCAN relaxation, 4 runs (spin-polarised): from 8 s (12 atoms, 147 k-points, 5 steps) to 19 s (12 atoms, 288 k-points, 6 steps) on 16 vCPUs (AMD EPYC), summing to 52 s.", "r²SCAN single point with band energies, 2 runs (24 atoms, 144 k-points, spin-polarised): 46 s (bands at 10 k-points) and 1.7 min (bands at 114 k-points) on 16 vCPUs (Intel Xeon).", "Together these used 1.9 vCPU-hours."]}}